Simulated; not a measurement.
{"formula": "BaTiO3", "space_group": "P4mm", "property": "a calculation that gave no result", "of": "the paramagnet's gap, local moments and mass enhancement, from its d electrons' repulsion", "method": {"name": "DFT+DMFT, starting from the crystal as relaxed in r²SCAN", "program": "Quantum ESPRESSO 7.5", "settings": {"double_counting": "following", "bands": "pbesol", "kelvin": 600, "anion_u": true}, "in_general": "Dynamical mean-field theory solves open d shells' density–density repulsion by quantum Monte Carlo, without magnetic order, spin–orbit coupling or correlations between atoms. It starts from DFT, with a fixed U lowering anions' p levels. U is from linear response (±0.5 eV), and J 70% of the atom's. Gaps are mostly within 1 eV of measurement (Fe₂O₃'s is nearly doubled), γ within about threefold. Some Mott insulators stay metallic. This calculation starts from PBEsol's bands. In our tests its gaps on r²SCAN's and PBEsol's bands differed by up to about 0.8 eV, either way. On r²SCAN's its γ was lower in 9 of 10 metals, typically by 15%, and so further below measurement in 8. On r²SCAN's bands over a third of the high-spin oxides of Mn, Fe and Co didn't settle, and so got no values. On PBEsol's, the fluoride MnF₂'s gap is 2 to 4 eV too narrow. Quantum ESPRESSO gives the bands and U. TRIQS gives the orbitals and lattice sums, and w2dynamics the Monte Carlo, which TRIQS repeats. Our own scripts run the loop, fit the self-energy, and derive gaps, masses and γ."}, "notes": ["Its times may leave out other runs that it had begun."], "structure": {"cell": {"a": 3.972, "c": 4.113}, "sites": [["Ba", "1a", 0, 0, 0], ["Ti", "1b", 0.5, 0.5, 0.4819], ["O", "1b", 0.5, 0.5, 0.0391], ["O", "2c", 0.5, 0, 0.5221]], "relaxed_in": "r²SCAN", "starting_structure": "a measured one from the Crystallography Open Database"}, "notes_on_the_results": {"notes": ["In PBEsol without spin, the d shell of Ti has under 0.25 states in the nearest 1.5 eV of the filled bands or of the empty ones. That is this method's cut-off, so it finds no open shell to correlate."]}, "run_times": {"this_calculation": ["Quantum ESPRESSO, PBEsol ground state with its orbital projections (5 atoms): 9 s on 16 vCPUs (AMD EPYC)."]}}